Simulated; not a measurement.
{"formula": "MgAuZn", "space_group": "Cmcm", "property": "plasma frequency and Fermi velocity", "method": {"name": "r²SCAN", "program": "The DFT code and BoltzTraP2 26.3.1", "known_error": "In our tests on 28 metals, its plasma frequencies missed the measured ones by 13% in the median and were mostly too high, most of all in the magnets Fe and FeSn, at 1.7 and 2.6 times the measured."}, "notes": ["BoltzTraP2 interpolated the bands from 855 irreducible k-points. The sums over the Fermi surface are at 300 K, without spin–orbit coupling. The plasma frequency is Drude's, unscreened. All electrons are taken to have one mean free path λ, which isn't calculated. Correlations that make electrons heavier are left out."], "caution": "The crystal's structure or ground state is in some doubt; see the notes after the results.", "structure": {"cell": {"a": 4.246, "b": 9.502, "c": 5.208}, "sites": [["Mg", "4c", 0, 0.2891, 0.25], ["Au", "4c", 0, 0.5953, 0.25], ["Zn", "4a", 0, 0, 0]], "relaxed_in": "r²SCAN", "starting_structure": "a calculated one from the Alexandria database"}, "values": {"plasma_frequency_eV": 7.01, "rms_fermi_velocity_1e5_m_per_s": 10.7, "resistivity_times_mean_free_path_1e-16_ohm_m2": 11.4, "lowest_plasma_frequency_eV": 5.3, "highest_plasma_frequency_eV": 7.97, "resistivity_times_mean_free_path_along_best_axis_1e-16_ohm_m2": 9.49, "resistivity_times_mean_free_path_along_worst_axis_1e-16_ohm_m2": 16.8}, "ground_state": {"method": "r²SCAN", "program": "dft", "energy_above_hull_meV_per_atom": 0, "magnetic_order": "none"}, "notes_on_the_results": {"notes": ["The plasma frequency is 7.97 eV along a, 7.47 along c and 5.30 along b, with a root mean square of 7.01. On their own k-mesh, these sums have 0.29 states per eV and atom at the Fermi level.", "The resistivity times λ is 9.49 × 10⁻¹⁶ Ω m² along a, 10.3 along c and 16.8 along b, with a harmonic mean of 11.4.", "The remaining notes are on the crystal's structure and ground state.", "Learned potentials relaxed some other structures of this formula and put them higher, and DFT didn't calculate them, so one may still be lower."]}, "run_times": {"this_property": ["r²SCAN single point with band energies (6 atoms, 400 k-points, bands at 136 k-points): 22 s on 4 vCPUs (AMD EPYC).", "r²SCAN single point with band energies, 4 runs (6 atoms, 400 k-points): from 9 s (bands at 320 k-points) to 14 s (bands at 855 k-points) on 16 vCPUs (AMD EPYC), summing to 46 s.", "BoltzTraP2, band interpolation and Boltzmann transport, 3 runs (6 atoms): from 14 s (5 bands, 136 irreducible k-points) to 16 s (4 bands, 855 irreducible k-points) on 4 vCPUs (AMD EPYC), summing to 46 s.", "Together these used 17 vCPU-minutes."]}}